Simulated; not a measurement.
{"formula": "CrPd15Sn4", "space_group": "P4/mmm", "property": "orbital make-up of the electronic states", "method": {"name": "r²SCAN, with Löwdin's projections of the states", "program": "our DFT code", "known_error": "In our tests on 61 crystals, our DFT code and VASP agreed within 0.05 eV on a centre and 1 point on a share nine times in ten, but another choice of orbitals often changes a share by 10 to 60% of itself, and typically moves a centre by 0.1 eV, or by 0.3 for an early metal's d and 0.7 for a metal's p."}, "notes": ["Our DFT code projects the states on free atoms' orbitals, made orthogonal by Löwdin's method, and our own script averages over energy, so counts and shares are approximate.", "A shell's centre is the mean energy of the middle 80% of its filled states, over all its element's atoms, and its marks are the means around their 10% and 90% points. Its count includes its share of the bonds, so a formally empty shell has one too.", "Energies are from the Fermi level, and states are counted down to −12 eV, or −17 for Cr 3d, Sn 5s and Sn 5p. A shell may have gaps between its marks, so its centre is a mean and needn't be a level. Weight in a distant band can pull a mark far out, and the centre too.", "Densities of states are of both spins, and are converged to about 5%, except beside narrow peaks and in dips. Those at the Fermi level are averaged over about 0.1 eV, so beside a steep edge they take in its tail.", "The rest of the states lies in shells that aren't named, such as most elements' outer s, or in no orbital, as between the atoms. Most metals' empty p shells aren't projected on, so their neighbours' counts and shares take in part of that weight.", "These states are calculated without spin–orbit coupling, which would split Sn 5p.", "The remaining notes are on the crystal's structure and ground state.", "r²SCAN puts the magnetic metals Cr, Fe and Co too low in energy beside many of their compounds, so one that has been made can seem unstable, most of all where that element is among its competing phases.", "r²SCAN can give a metal moments that are too large, or that the real one lacks, and can choose the wrong order."], "structure": {"cell": {"a": 3.993, "c": 19.793}, "sites": [["Cr", "1a", 0, 0, 0], ["Pd", "1c", 0.5, 0.5, 0], ["Pd", "2e", 0, 0.5, 0.5], ["Pd", "2h", 0.5, 0.5, 0.1964], ["Pd", "2h", 0.5, 0.5, 0.3985], ["Pd", "4i", 0, 0.5, 0.0959], ["Pd", "4i", 0, 0.5, 0.2973], ["Sn", "2g", 0, 0, 0.1964], ["Sn", "2g", 0, 0, 0.3989]], "relaxed_in": "r²SCAN", "starting_structure": "a calculated one from the Alexandria database"}, "values": {"filled_shells": {"Cr 3d": {"electrons_per_atom": 4.8, "centre_eV": -1.84, "lower_mark_eV": -4.2, "upper_mark_eV": -0.3}, "Pd 4d": {"electrons_per_atom": 9.4, "centre_eV": -2.79, "lower_mark_eV": -4.7, "upper_mark_eV": -1.0}, "Sn 5s": {"electrons_per_atom": 1.4, "centre_eV": -7.67, "lower_mark_eV": -9.6, "upper_mark_eV": -1.0}, "Sn 5p": {"electrons_per_atom": 2.4, "centre_eV": -4.34, "lower_mark_eV": -5.9, "upper_mark_eV": -1.5}}, "states_at_the_fermi_level_per_eV_per_atom": 0.44, "mean_states_per_eV_per_atom_in_ranges_from_the_fermi_level": {"−1.5 to 0 eV": 1.12, "−0.3 to 0 eV": 0.55, "0 to 0.3 eV": 0.39, "0 to 1.5 eV": 0.35}, "shares_at_the_fermi_level_percent": {"Pd 4d": 60, "Cr 3d": 21, "Sn 5p": 8, "Sn 5s": 2, "the rest": 8}, "states_at_the_fermi_level_per_eV_per_atom_of_its_element": {"Cr 3d": 1.88, "Pd 4d": 0.35, "Sn 5s": 0.042, "Sn 5p": 0.18}}, "ground_state": {"method": "r²SCAN", "program": "our DFT code", "energy_above_hull_meV_per_atom": 12, "magnetic_order": "antiferromagnetic"}, "notes_on_the_results": {"notes": ["Within 1.5 eV of the Fermi level the density of states, per eV and atom and averaged over about 0.1 eV, is highest (1.94) at −1.45 eV. Within 1.5 eV of the Fermi level it is lowest (0.20) at +0.55 eV."]}, "run_times": {"this_property": ["Our DFT code, r²SCAN single point with density of states (40 atoms, 7×7×7 k-mesh, 12×12×12 k-mesh for the density of states, spin-polarised): 23 min on 16 vCPUs (Intel Xeon)."]}}